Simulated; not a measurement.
{"material": "amorphous SiO₂/largely crystalline HfO₂ with an oxide layer of 50% Li and 50% Nb", "family": "dipole layers between amorphous silica and largely crystalline hafnia", "design": {"dopant": "Li", "codopant": "Nb", "share": 50}, "added_cations_1e14_per_cm2": {"Li": 3.63, "Nb": 3.63}, "method": "Learned potentials made this structure. NEP89 quenched the two films, and PET-MAD relaxed them, and then, with every mass set to 25 u, melted the middle of the stack at 5000 K, held it at 3200 K for 4.5 ps, cooled it to 1400 K in 9 ps and then to 100 K, and relaxed it. r²SCAN at 500 eV (PAW, Γ point, dipole correction) then relaxed it for up to 12 steps, towards 0.12 eV/Å. Atoms tagged 0 stayed where the potentials put them, and those tagged 2 moved as one body. The undoped stacks' and crystalline oxides' values were calculated beforehand in the DFT code, with the same PAW files. A threshold shift is the vacuum step of a blank, which is the same stack with a layer of HfO₂, less this stack's.", "check_against_measurements": "This method missed its check: for six elements, differences between mean shifts were 0.32 V off, where 0.25 was allowed and predicting no change gives 0.44. That supports a large change's direction, and not its size. The other quantities are unchecked. No measured shift was compared for Li. No measured shift was compared for Nb.", "limits": "There is no silicon channel, gate metal or fixed charge, and the layer was put at the interface by hand. The potentials have no explicit long-range electrostatics. PET-MAD's energies favour large dipoles more than r²SCAN's do, so it probably exaggerates differences between layers. The slab's free faces can set its gap. The melt's height is fixed by an assumed volume for each oxide, which the added thickness mostly repeats.", "note": "This is one small glass. Its step scatters from glass to glass by 0.6 to 1.2 V, depending on the layer, so only the mean of many is a prediction. A state's shares are as the DFT code divides it among the atoms, and another division would give other shares.", "zero_of_the_shifts": "The blank only adds HfO₂ to HfO₂, which should shift nothing, yet its vacuum step lies 0.26 ± 0.05 V from that of the stack with no layer, for an unknown cause. So the zero of these shifts is unsure by about that much, and those from the blank were mostly more negative than the measured ones.", "threshold_shift_of_all_cells_V": {"mean": -0.575, "standard_error": 0.079, "cells": 125, "mean_from_the_stack_with_no_layer": -0.315}, "r2SCAN": {"vacuum_step_hafnia_less_silica_eV": -1.235, "slab_gap_eV": 3.602, "highest_filled_state_shares": {"Si": 0.01, "O": 0.95, "Hf": 0.03, "Nb": 0.01, "Li": 0.0}, "lowest_empty_state_shares": {"Si": 0.01, "O": 0.33, "Hf": 0.03, "Nb": 0.63, "Li": 0.0}, "threshold_shift_V": -0.697, "largest_force_left_eV_per_angstrom": 0.075, "dopants": {"Li": {"effective_coordination_number": 3.26, "oxygen_bond_angstrom": 1.937, "share_of_its_oxygens_on_Si": 0.67, "share_of_its_oxygens_on_Hf": 0.22}, "Nb": {"effective_coordination_number": 4.25, "oxygen_bond_angstrom": 1.898, "share_of_its_oxygens_on_Si": 0.44, "share_of_its_oxygens_on_Hf": 0.56}}, "Si_O_Si_bridges": 43, "oxygens_on_one_Si": 11, "O_O_bonds": 0}, "structure_from_the_learned_potentials": {"cell_angstrom": [10.5, 10.5, 29.0], "elements": "Si O O O O Si Si O O O Si O Si O O Si Si O Si Si O O O O O O O Si O O Si O O O O O O O Si O Si Si O O Si O Si O O O O Si O O O O Si O O O Si O O Si O O Si O O Si Si Si O Hf Hf O O O O O O O O Hf O Hf O O O O O Hf O Hf O Hf O O O O O Hf Hf O O Hf Hf O O O O O Hf Hf O O O O Hf Hf O O O O Hf Hf O O O O Hf Hf O O Hf Hf O Hf Hf O O O Hf O Nb O Nb O Li Li O Li O O O O O Nb O O O Li O Nb", "tags": "00000101101101110010101010110010110000110110010101101101111000011010010022122212111111222121212112212111221211122211112212211211122222211221221111111111111111111111", "positions_angstrom": [[2.89, 8.423, 6.054], [7.888, 6.806, 6.402], [8.286, 2.009, 7.38], [9.665, 8.575, 5.906], [4.387, 8.602, 5.478], [9.529, 0.988, 12.381], [6.776, 9.222, 8.935], [4.178, 3.439, 10.014], [0.754, 4.079, 13.599], [8.072, 8.752, 8.071], [0.379, 9.253, 13.806], [8.011, 5.828, 11.291], [1.938, 3.24, 7.121], [6.646, 10.289, 10.095], [10.444, 8.059, 14.806], [8.434, 6.684, 9.942], [1.843, 8.073, 8.595], [3.144, 2.26, 6.641], [7.757, 5.604, 12.892], [1.388, 6.0, 6.595], [6.106, 2.15, 10.858], [4.971, 0.527, 5.888], [0.802, 8.602, 12.427], [1.742, 9.541, 5.696], [7.088, 7.7, 9.804], [8.966, 5.626, 8.59], [9.846, 7.399, 10.419], [9.473, 6.835, 15.128], [0.643, 9.047, 8.054], [0.4, 2.81, 6.816], [0.367, 1.401, 10.395], [2.182, 4.626, 6.358], [6.59, 6.501, 13.65], [9.111, 6.004, 13.785], [7.006, 9.18, 5.643], [5.868, 2.868, 6.333], [1.496, 6.551, 8.127], [10.315, 5.756, 6.298], [0.759, 7.54, 11.245], [5.085, 7.686, 15.981], [8.16, 8.385, 6.477], [6.523, 0.683, 11.435], [7.919, 0.887, 12.151], [10.125, 0.452, 6.426], [8.85, 5.644, 6.966], [1.989, 1.635, 10.399], [0.329, 9.528, 6.516], [1.91, 8.061, 10.187], [4.987, 1.571, 8.392], [9.991, 2.384, 11.381], [1.203, 6.208, 12.024], [9.874, 1.693, 7.398], [10.411, 0.105, 11.265], [5.429, 0.232, 12.53], [2.157, 7.042, 5.618], [8.07, 7.403, 15.781], [5.323, 0.792, 14.102], [2.089, 4.049, 11.28], [9.487, 10.108, 13.579], [5.635, 9.435, 7.808], [4.702, 1.822, 6.8], [6.578, 3.609, 8.694], [3.113, 8.473, 7.671], [1.744, 4.82, 12.638], [9.679, 1.908, 13.787], [1.97, 3.516, 8.706], [2.591, 3.13, 10.12], [10.328, 1.296, 8.882], [8.047, 4.34, 6.502], [5.484, 2.692, 9.466], [7.188, 3.207, 7.224], [5.518, 9.542, 6.195], [3.443, 2.071, 21.694], [10.442, 0.6, 23.087], [1.437, 6.954, 17.254], [6.938, 2.07, 21.699], [5.188, 4.558, 23.464], [5.194, 6.999, 23.515], [5.159, 8.763, 19.882], [5.194, 9.807, 23.46], [3.627, 1.14, 17.748], [6.761, 0.996, 17.87], [8.712, 8.646, 19.821], [3.398, 10.209, 19.434], [4.168, 0.054, 14.949], [10.381, 4.452, 19.408], [10.44, 4.598, 21.507], [10.437, 7.322, 21.702], [10.448, 9.85, 21.503], [1.581, 0.809, 19.387], [1.695, 9.805, 23.458], [5.074, 7.633, 18.199], [3.44, 4.599, 21.508], [3.364, 5.004, 19.361], [10.44, 2.073, 21.701], [6.888, 4.876, 19.351], [1.773, 8.795, 19.884], [3.441, 7.32, 21.704], [8.688, 4.558, 23.462], [6.698, 6.208, 17.547], [6.945, 7.318, 21.696], [1.887, 2.254, 17.864], [8.59, 7.492, 17.969], [5.217, 4.816, 15.581], [1.695, 1.746, 23.51], [3.443, 0.6, 23.085], [5.213, 2.224, 18.362], [8.687, 7.002, 23.522], [6.946, 8.71, 17.987], [5.2, 2.389, 14.112], [8.591, 3.378, 19.809], [3.447, 9.844, 21.504], [6.941, 5.852, 23.091], [8.689, 3.188, 21.989], [5.16, 3.536, 19.896], [8.769, 5.858, 19.142], [2.211, 5.495, 15.982], [10.421, 3.072, 17.868], [6.94, 0.602, 23.09], [8.69, 8.438, 21.987], [8.883, 0.652, 19.298], [1.688, 4.554, 23.463], [8.695, 9.811, 23.455], [2.254, 8.271, 15.997], [8.489, 2.145, 17.9], [1.69, 8.436, 21.986], [1.254, 5.828, 18.975], [5.182, 0.795, 19.793], [2.349, 2.73, 15.733], [5.188, 1.751, 23.517], [5.19, 3.19, 21.989], [5.194, 8.436, 21.988], [1.684, 6.997, 23.516], [6.941, 9.848, 21.506], [10.436, 5.85, 23.092], [6.997, 10.13, 19.402], [1.749, 3.466, 19.79], [1.692, 3.188, 21.987], [3.438, 5.85, 23.094], [10.448, 8.375, 17.905], [8.689, 1.751, 23.516], [6.942, 4.596, 21.508], [0.071, 9.846, 19.372], [6.839, 3.502, 17.918], [2.683, 10.045, 16.038], [3.752, 9.202, 17.751], [3.309, 4.274, 15.288], [6.743, 0.291, 14.789], [6.636, 3.414, 14.827], [9.546, 3.632, 12.995], [1.332, 0.478, 16.918], [0.915, 2.465, 14.442], [3.352, 6.572, 18.04], [5.205, 6.032, 19.596], [7.448, 4.069, 13.164], [8.101, 2.573, 15.822], [1.518, 10.212, 14.401], [6.244, 6.45, 15.554], [3.56, 3.69, 17.836], [9.172, 0.417, 16.654], [10.085, 6.187, 16.509], [5.833, 3.31, 12.537], [3.195, 4.847, 13.481], [8.491, 0.92, 15.072]]}, "structure_after_r2SCAN": {"cell_angstrom": [10.5, 10.5, 29.0], "elements": "Si O O O O Si Si O O O Si O Si O O Si Si O Si Si O O O O O O O Si O O Si O O O O O O O Si O Si Si O O Si O Si O O O O Si O O O O Si O O O Si O O Si O O Si O O Si Si Si O Hf Hf O O O O O O O O Hf O Hf O O O O O Hf O Hf O Hf O O O O O Hf Hf O O Hf Hf O O O O O Hf Hf O O O O Hf Hf O O O O Hf Hf O O O O Hf Hf O O Hf Hf O Hf Hf O O O Hf O Nb O Nb O Li Li O Li O O O O O Nb O O O Li O Nb", "tags": "00000101101101110010101010110010110000110110010101101101111000011010010022122212111111222121212112212111221211122211112212211211122222211221221111111111111111111111", "positions_angstrom": [[2.89, 8.423, 6.054], [7.888, 6.806, 6.402], [8.286, 2.009, 7.38], [9.665, 8.575, 5.906], [4.387, 8.602, 5.478], [9.521, 0.891, 12.327], [6.776, 9.222, 8.935], [4.162, 3.404, 10.036], [0.65, 4.113, 13.568], [8.072, 8.752, 8.071], [0.333, 9.214, 13.8], [7.992, 5.761, 11.184], [1.938, 3.24, 7.121], [6.651, 10.312, 10.064], [10.489, 7.975, 14.805], [8.431, 6.687, 9.906], [1.843, 8.073, 8.595], [3.144, 2.26, 6.641], [7.714, 5.589, 12.776], [1.388, 6.0, 6.595], [6.143, 2.174, 10.841], [4.971, 0.527, 5.888], [0.849, 8.53, 12.465], [1.742, 9.541, 5.696], [7.082, 7.712, 9.798], [8.966, 5.626, 8.59], [9.821, 7.421, 10.427], [9.385, 6.819, 15.016], [0.643, 9.047, 8.054], [0.4, 2.81, 6.816], [0.391, 1.322, 10.376], [2.182, 4.626, 6.358], [6.523, 6.51, 13.446], [9.062, 6.036, 13.646], [7.006, 9.18, 5.643], [5.868, 2.868, 6.333], [1.496, 6.551, 8.127], [10.315, 5.756, 6.298], [0.754, 7.529, 11.224], [5.019, 7.794, 15.722], [8.16, 8.385, 6.477], [6.509, 0.692, 11.404], [7.902, 0.839, 12.139], [10.125, 0.452, 6.426], [8.85, 5.644, 6.966], [2.015, 1.536, 10.329], [0.329, 9.528, 6.516], [1.9, 8.088, 10.184], [4.987, 1.571, 8.392], [10.004, 2.29, 11.353], [1.209, 6.14, 11.872], [9.874, 1.693, 7.398], [10.426, 0.01, 11.227], [5.367, 0.26, 12.45], [2.157, 7.042, 5.618], [7.992, 7.496, 15.554], [5.258, 0.815, 14.017], [2.012, 3.872, 11.309], [9.402, 9.974, 13.508], [5.635, 9.435, 7.808], [4.702, 1.822, 6.8], [6.578, 3.609, 8.694], [3.113, 8.473, 7.671], [1.68, 4.776, 12.587], [9.694, 1.792, 13.724], [1.97, 3.516, 8.706], [2.578, 3.06, 10.107], [10.328, 1.296, 8.882], [8.047, 4.34, 6.502], [5.483, 2.697, 9.462], [7.188, 3.207, 7.224], [5.518, 9.542, 6.195], [3.376, 2.26, 21.416], [10.376, 0.79, 22.81], [1.33, 7.075, 16.995], [6.872, 2.26, 21.421], [5.121, 4.747, 23.186], [5.127, 7.188, 23.237], [5.1, 8.933, 19.62], [5.128, 9.997, 23.182], [3.529, 1.291, 17.505], [6.705, 1.144, 17.642], [8.652, 8.842, 19.53], [3.347, 10.38, 19.198], [4.03, 0.119, 14.792], [10.282, 4.663, 19.138], [10.373, 4.788, 21.229], [10.37, 7.511, 21.424], [10.381, 10.039, 21.225], [1.593, 1.066, 19.368], [1.629, 9.994, 23.18], [5.011, 7.78, 17.948], [3.373, 4.788, 21.231], [3.279, 5.192, 19.095], [10.374, 2.262, 21.423], [6.795, 5.03, 19.081], [1.712, 8.982, 19.576], [3.374, 7.509, 21.427], [8.622, 4.747, 23.185], [6.625, 6.33, 17.326], [6.878, 7.507, 21.418], [1.777, 2.384, 17.775], [8.51, 7.639, 17.761], [5.095, 4.898, 15.431], [1.628, 1.936, 23.233], [3.377, 0.79, 22.808], [5.146, 2.365, 18.102], [8.62, 7.192, 23.244], [6.866, 8.854, 17.723], [5.17, 2.413, 14.051], [8.509, 3.556, 19.529], [3.38, 10.034, 21.226], [6.874, 6.041, 22.813], [8.622, 3.377, 21.712], [5.088, 3.706, 19.609], [8.666, 6.038, 18.975], [2.041, 5.536, 15.812], [10.354, 3.2, 17.65], [6.873, 0.792, 22.812], [8.624, 8.627, 21.709], [8.83, 0.836, 19.079], [1.622, 4.744, 23.185], [8.628, 10.0, 23.177], [2.273, 8.403, 15.837], [8.426, 2.304, 17.697], [1.624, 8.625, 21.709], [1.183, 6.021, 18.753], [5.117, 0.977, 19.54], [2.238, 2.705, 15.621], [5.122, 1.94, 23.239], [5.123, 3.379, 21.711], [5.127, 8.625, 21.71], [1.618, 7.186, 23.239], [6.875, 10.037, 21.228], [10.369, 6.04, 22.815], [6.951, 10.274, 19.137], [1.676, 3.679, 19.525], [1.625, 3.378, 21.709], [3.371, 6.039, 22.816], [10.366, 8.464, 17.642], [8.622, 1.94, 23.238], [6.875, 4.785, 21.23], [0.07, 10.068, 18.987], [6.773, 3.644, 17.637], [2.6, 10.177, 15.962], [3.757, 9.373, 17.516], [3.188, 4.293, 15.236], [6.641, 0.272, 14.724], [6.601, 3.435, 14.771], [9.484, 3.542, 12.929], [1.193, 0.381, 17.101], [0.841, 2.459, 14.348], [3.264, 6.746, 17.783], [5.119, 6.2, 19.348], [7.409, 4.064, 13.103], [8.101, 2.561, 15.626], [1.329, 10.321, 14.408], [6.147, 6.52, 15.338], [3.47, 3.854, 17.569], [9.114, 0.365, 16.536], [9.909, 6.162, 16.427], [5.74, 3.366, 12.498], [3.136, 4.816, 13.406], [8.426, 0.845, 14.966]]}, "run_times": ["melt and quench of 2 cells with the learned potential PET-MAD, 64 runs (164 atoms): 2,127 to 5,883 s each on 4 vCPUs (AMD EPYC, Intel Xeon).", "r²SCAN relaxation, 125 runs (164 atoms): 100 to 627 s each on 16 vCPUs (AMD EPYC, Intel Xeon).", "HSE06 single point, 4 runs (164 atoms): 667 to 823 s each on 16 vCPUs (AMD EPYC, Intel Xeon)."]}